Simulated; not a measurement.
{"formula": "AgAuZn6", "space_group": "P-6m2", "property": "plasma frequency and Fermi velocity", "method": {"name": "r²SCAN", "program": "The DFT code and BoltzTraP2 26.3.1", "known_error": "In our tests on 28 metals, its plasma frequencies missed the measured ones by 13% in the median and were mostly too high, most of all in the magnets Fe and FeSn, at 1.7 and 2.6 times the measured."}, "notes": ["BoltzTraP2 interpolated the bands from 896 irreducible k-points. The sums over the Fermi surface are at 300 K, without spin–orbit coupling. The plasma frequency is Drude's, unscreened. All electrons are taken to have one mean free path λ, which isn't calculated. Correlations that make electrons heavier are left out."], "structure": {"cell": {"a": 5.571, "c": 4.4}, "sites": [["Ag", "1a", 0, 0, 0], ["Au", "1d", "1/3", "2/3", 0.5], ["Zn", "3j", 0.5035, 0.4965, 0], ["Zn", "3k", 0.8326, 0.1674, 0.5]], "relaxed_in": "r²SCAN", "starting_structure": "a calculated one from the Alexandria database"}, "values": {"plasma_frequency_eV": 8.42, "rms_fermi_velocity_1e5_m_per_s": 13.9, "resistivity_times_mean_free_path_1e-16_ohm_m2": 9.82, "lowest_plasma_frequency_eV": 8.34, "highest_plasma_frequency_eV": 8.59, "resistivity_times_mean_free_path_along_best_axis_1e-16_ohm_m2": 9.35, "resistivity_times_mean_free_path_along_worst_axis_1e-16_ohm_m2": 10.1}, "ground_state": {"method": "r²SCAN", "program": "dft", "energy_above_hull_meV_per_atom": 15, "magnetic_order": "none"}, "notes_on_the_results": {"notes": ["The plasma frequency is 8.34 eV in the ab plane and 8.59 along c, with a root mean square of 8.42. On their own k-mesh, these sums have 0.21 states per eV and atom at the Fermi level.", "The resistivity times λ is 10.1 × 10⁻¹⁶ Ω m² in the ab plane and 9.35 along c, with a harmonic mean of 9.82."]}, "run_times": {"this_property": ["r²SCAN single point with band energies, 2 runs (8 atoms, 441 k-points): 18 s (bands at 72 k-points) and 33 s (bands at 152 k-points) on 4 vCPUs (AMD EPYC).", "r²SCAN single point with band energies, 5 runs (8 atoms, 441 k-points): from 12 s (bands at 363 k-points) to 22 s (bands at 896 k-points) on 16 vCPUs (AMD EPYC), summing to 85 s.", "BoltzTraP2, band interpolation and Boltzmann transport, 4 runs (8 atoms): from 8 s (6 bands, 152 irreducible k-points) to 12 s (6 bands, 896 irreducible k-points) on 4 vCPUs (AMD EPYC), summing to 38 s.", "Together these used 29 vCPU-minutes."]}}